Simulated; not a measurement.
{"material": "amorphous Si₀.₈Hf₀.₂O₂ on monolayer WSe₂", "family": "amorphous insulators on monolayer channels", "design": {"channel": "WSe2", "host": "Si", "guest": "Hf", "share": 0.2, "nitrogen": 0}, "what": "one periodic stack of amorphous Si₀.₈Hf₀.₂O₂ and monolayer WSe₂, with two interfaces", "formula": "Hf9W12H8O94Se24Si36", "method": "A stack is periodic, with one perfect trigonal prismatic sheet of 12 formula units between the two faces of a film of the insulator. The film was melted and quenched alone by the learned potential PET-MAD, with every mass set to 25 u, and four hydrogens on each face, which extra anions balance (two H₂O in an oxide). Restraints kept it within 21 Å, the anions apart, and each hydrogen on an anion near its face. That potential, with D3's dispersion, laid the sheet on the film and set the stack's height. Then r²SCAN+rVV10 relaxed its atoms for up to about eight steps at Γ, and r²SCAN at one other k-point lined up the sheet and the film's middle by the potentials at their atoms. The insulator's edges are medians over 6 cells of the glass alone, which PET-MAD quenched and r²SCAN relaxed. They are from PBE0 with 1/ε∞ of exact exchange, in one snapshot of PET-MAD's zero-point and 300 K vibrations. The sheet is cut from the 2H crystal, as r²SCAN+rVV10 relaxes that. Its edges are the free sheet's in HSE06, each moved as spin–orbit coupling moves r²SCAN's. The code is our DFT code, but for the crystal, the spin–orbit shifts and the glass's ε∞, which are VASP's.", "check_against_measurements": {"summary": "This method failed its check, against 20 barriers for holes by photoemission on MoS₂ and WS₂ of one or more layers. A change of insulator was 1.31 eV off (root mean square), where 0.5 was allowed and predicting no change gives 1.28. The values were 1.0 eV off, and the worst, one each of TiO₂ and ZnO, 2.5 eV. Three changes of channel on silica were 0.95 eV off, against 0.57. Six conduction edges by internal photoemission were from 0.4 eV too low to 1.4 eV too high. These figures are from before hydrogen was tethered to the anions in the melt. The channel's gap, which the barrier for electrons subtracts, is unchecked, as are the density, the permittivity and the bonds.", "properties": {}}, "caveats": ["The barriers rest on the dipoles of the film's faces, which the potential and the assumed amount of hydrogen set, and the standard errors leave that out. The potential feels no long-range field, and nothing keeps a film unpolarised. So a stack's barriers are for the film's middle, between faces whose own can differ by 2 eV. An insulator that is grown on a sheet may meet it quite differently, and its screening of the sheet's gap isn't included.", "A stack has a gap if r²SCAN gives it over 0.3 eV at its one k-point. The others are averaged in, and the mean is unsound if they are the majority.", "By our own rule, a cell is partly crystallised if its cations' strongest Bragg peak is over half a perfect crystal's. Glassy ones have 0.15 to 0.4 of it, and some lie between.", "The hybrid's gaps of these glasses can miss those of real films by about 2 eV either way. Silica's is 9.9 eV against a measured 8.9 (Afanas'ev and Stesmans, 2000).", "The quick quench leaves defects in some films, such as molecules of water, or silicon with under four anions."], "against_photoemission": "This very pair wasn't compared. In the check's SiO₂ on multilayer WSe₂, the insulator's conduction edge over the channel's valence edge is 0.41 eV below one group's measured value. This design may miss by another amount.", "this_stack": {"electron_barrier_ev": 1.264, "hole_barrier_ev": 5.929, "r2scan_gap_at_one_k_point_ev": 1.712}, "mean_of_all_stacks": {"electron_barrier_ev": 2.256, "hole_barrier_ev": 4.937, "percent_with_a_gap": 93.75}, "partly_crystallised": false, "strongest_bragg_peak_of_the_cations": 0.189, "closest_pair_across_without_hydrogen": {"atoms": "Se–O", "angstrom": 3.02}, "hydrogens_on_no_anion": 0, "oxygens_with_two_or_more_hydrogens": 1, "silicons_with_under_four_anions": 0, "quench_ps": 13.8, "structure_from_learned_potential": {"lattice_angstrom": [[11.424, 0.0, 0.0], [-5.712, 9.894, 0.0], [0.0, 0.0, 29.151]], "sites_fractional": [["W", 0.1569, 0.6432, 0.0577], ["Se", 0.8255, 0.3108, 0.0001], ["Se", 0.8245, 0.3088, 0.1128], ["W", 0.3246, 0.9776, 0.0581], ["Se", 0.9914, 0.6447, 0.0007], ["Se", 0.9908, 0.643, 0.115], ["W", 0.1587, 0.1444, 0.058], ["Se", 0.8246, 0.8097, 0.0013], ["Se", 0.8241, 0.8109, 0.1157], ["W", 0.3251, 0.4779, 0.058], ["Se", 0.9927, 0.1434, 0.0006], ["Se", 0.9917, 0.1446, 0.1147], ["W", 0.4926, 0.8102, 0.0581], ["Se", 0.1593, 0.4781, 0.0005], ["Se", 0.1574, 0.4776, 0.1148], ["W", 0.492, 0.3114, 0.0582], ["Se", 0.1577, 0.977, 0.0014], ["Se", 0.1582, 0.9774, 0.1152], ["W", 0.6578, 0.644, 0.0587], ["Se", 0.3255, 0.3111, 0.0012], ["Se", 0.3252, 0.3115, 0.1151], ["W", 0.8255, 0.9772, 0.0579], ["Se", 0.4923, 0.6441, 0.0012], ["Se", 0.4911, 0.6443, 0.1156], ["W", 0.6581, 0.1424, 0.0569], ["Se", 0.3257, 0.8109, 0.0016], ["Se", 0.3241, 0.8098, 0.1142], ["W", 0.8247, 0.4777, 0.0575], ["Se", 0.4913, 0.1446, 0.0012], ["Se", 0.4927, 0.1433, 0.1147], ["W", 0.991, 0.8103, 0.0584], ["Se", 0.6578, 0.4782, 0.0011], ["Se", 0.6594, 0.4776, 0.1155], ["W", 0.9926, 0.3106, 0.0571], ["Se", 0.6588, 0.9757, 0.0004], ["Se", 0.6588, 0.9771, 0.1146], ["Hf", 0.4725, 0.925, 0.6726], ["Si", 0.6461, 0.7775, 0.7043], ["Si", 0.6187, 0.7392, 0.2557], ["O", 0.3202, 0.5027, 0.5029], ["Si", 0.0709, 0.4686, 0.4092], ["Si", 0.1171, 0.2337, 0.4219], ["Si", 0.3048, 0.9785, 0.5374], ["O", 0.1505, 0.9023, 0.3944], ["O", 0.7528, 0.2088, 0.6911], ["O", 0.4466, 0.0286, 0.565], ["O", 0.6129, 0.3017, 0.6403], ["O", 0.057, 0.5138, 0.2681], ["Si", 0.6316, 0.4154, 0.4867], ["Si", 0.3345, 0.9181, 0.8699], ["Si", 0.166, 0.6857, 0.7106], ["O", 0.8008, 0.3125, 0.2888], ["O", 0.0891, 0.6679, 0.7579], ["O", 0.9374, 0.7983, 0.6645], ["O", 0.0168, 0.1761, 0.466], ["Si", 0.7945, 0.8249, 0.4538], ["O", 0.6755, 0.7375, 0.4168], ["Hf", 0.8849, 0.7142, 0.3105], ["O", 0.2415, 0.7701, 0.8932], ["O", 0.4811, 0.7348, 0.3627], ["O", 0.87, 0.6307, 0.7986], ["O", 0.4999, 0.7958, 0.4514], ["O", 0.6347, 0.1114, 0.7951], ["O", 0.8901, 0.1298, 0.7769], ["O", 0.6036, 0.6436, 0.8345], ["O", 0.6796, 0.7261, 0.6571], ["O", 0.096, 0.4795, 0.4635], ["Si", 0.6884, 0.2631, 0.3283], ["Hf", 0.008, 0.1951, 0.5326], ["O", 0.4782, 0.129, 0.4116], ["O", 0.5587, 0.8804, 0.5385], ["Si", 0.0964, 0.8943, 0.6749], ["O", 0.0521, 0.5837, 0.6033], ["O", 0.8341, 0.1292, 0.5622], ["O", 0.8193, 0.7337, 0.5834], ["O", 0.0844, 0.3841, 0.5435], ["Si", 0.0021, 0.4737, 0.6442], ["O", 0.63, 0.9112, 0.6973], ["O", 0.2394, 0.0731, 0.5447], ["O", 0.7425, 0.7326, 0.281], ["O", 0.6223, 0.031, 0.6198], ["Si", 0.827, 0.8084, 0.6316], ["Si", 0.5033, 0.304, 0.7445], ["O", 0.8647, 0.4658, 0.6664], ["O", 0.7331, 0.9909, 0.845], ["O", 0.5655, 0.2529, 0.4915], ["O", 0.2572, 0.9112, 0.823], ["O", 0.8755, 0.6361, 0.3726], ["Si", 0.511, 0.08, 0.3633], ["Si", 0.1021, 0.6784, 0.5578], ["O", 0.6605, 0.3434, 0.7303], ["O", 0.3617, 0.2263, 0.6126], ["O", 0.0946, 0.3449, 0.3934], ["O", 0.4045, 0.9243, 0.3567], ["O", 0.1075, 0.7491, 0.303], ["O", 0.9354, 0.9005, 0.4279], ["Hf", 0.797, 0.2276, 0.7602], ["O", 0.5234, 0.1735, 0.3178], ["O", 0.3302, 0.5878, 0.7912], ["O", 0.4737, 0.613, 0.2798], ["Si", 0.6057, 0.9162, 0.4846], ["O", 0.1978, 0.8398, 0.5626], ["O", 0.9798, 0.9006, 0.3359], ["O", 0.5832, 0.852, 0.2834], ["O", 0.1186, 0.5454, 0.6844], ["O", 0.2674, 0.3015, 0.4449], ["O", 0.8593, 0.5647, 0.2678], ["O", 0.4288, 0.2931, 0.6962], ["O", 0.9667, 0.3206, 0.6349], ["O", 0.1687, 0.7998, 0.677], ["O", 0.281, 0.3704, 0.8604], ["O", 0.7348, 0.4726, 0.4436], ["O", 0.702, 0.3898, 0.3572], ["Si", 0.8255, 0.6569, 0.5367], ["Si", 0.5947, 0.9744, 0.8233], ["O", 0.86, 0.9651, 0.6308], ["O", 0.9173, 0.4344, 0.4003], ["O", 0.4937, 0.412, 0.777], ["O", 0.4976, 0.6656, 0.7245], ["Si", 0.8892, 0.0563, 0.8253], ["O", 0.4767, 0.8797, 0.2033], ["Si", 0.5011, 0.1093, 0.4648], ["Si", 0.1637, 0.2111, 0.861], ["Si", 0.9729, 0.5707, 0.7957], ["O", 0.4079, 0.8207, 0.6168], ["Si", 0.5208, 0.7059, 0.4119], ["O", 0.2157, 0.736, 0.2198], ["O", 0.0056, 0.1743, 0.8572], ["Hf", 0.423, 0.4964, 0.8183], ["O", 0.0363, 0.5687, 0.8444], ["Hf", 0.7813, 0.7389, 0.803], ["O", 0.3456, 0.0423, 0.9012], ["O", 0.1562, 0.9993, 0.633], ["Si", 0.0434, 0.9555, 0.3857], ["O", 0.6228, 0.7591, 0.2024], ["Si", 0.4539, 0.7245, 0.3085], ["O", 0.1689, 0.6169, 0.3882], ["O", 0.9106, 0.9259, 0.8222], ["O", 0.5203, 0.8466, 0.7881], ["O", 0.5097, 0.4463, 0.4815], ["O", 0.3343, 0.7626, 0.7232], ["Si", 0.8099, 0.4873, 0.395], ["Si", 0.7235, 0.3352, 0.6797], ["Si", 0.1696, 0.6727, 0.2699], ["O", 0.4884, 0.9483, 0.8637], ["O", 0.4186, 0.5483, 0.4199], ["Si", 0.1807, 0.5046, 0.5094], ["O", 0.3522, 0.9939, 0.4845], ["Si", 0.2112, 0.1174, 0.5944], ["O", 0.7526, 0.9282, 0.4788], ["O", 0.6774, 0.1408, 0.3621], ["Si", 0.419, 0.7145, 0.759], ["Si", 0.8952, 0.4489, 0.2585], ["Si", 0.4515, 0.2168, 0.6528], ["O", 0.4271, 0.0699, 0.6704], ["O", 0.9686, 0.6602, 0.5324], ["O", 0.4251, 0.1568, 0.768], ["O", 0.7525, 0.7921, 0.7431], ["O", 0.1068, 0.1182, 0.3879], ["O", 0.3009, 0.7042, 0.3021], ["O", 0.8039, 0.7334, 0.4941], ["O", 0.7115, 0.4973, 0.533], ["O", 0.6061, 0.0535, 0.4717], ["Hf", 0.236, 0.0336, 0.7809], ["Si", 0.3796, 0.4477, 0.4627], ["Hf", 0.8273, 0.1202, 0.6276], ["O", 0.1706, 0.1364, 0.907], ["O", 0.8691, 0.3947, 0.2057], ["O", 0.1066, 0.1674, 0.5837], ["O", 0.1274, 0.9659, 0.7247], ["Si", 0.5104, 0.9365, 0.5801], ["O", 0.193, 0.1513, 0.8143], ["O", 0.2035, 0.6446, 0.53], ["O", 0.9003, 0.4152, 0.7779], ["Hf", 0.2124, 0.7927, 0.3631], ["H", 0.7855, 0.3115, 0.2018], ["H", 0.5261, 0.8272, 0.1984], ["H", 0.516, 0.9204, 0.2327], ["H", 0.3153, 0.791, 0.2133], ["H", 0.4127, 0.0773, 0.9255], ["H", 0.1085, 0.6464, 0.8599], ["H", 0.2635, 0.7566, 0.9241], ["H", 0.2366, 0.1063, 0.9076]]}, "structure_after_r2scan": {"lattice_angstrom": [[11.424, 0.0, 0.0], [-5.712, 9.894, 0.0], [0.0, 0.0, 29.151]], "sites_fractional": [["W", 0.1584, 0.5935, 0.0545], ["Se", 0.8272, 0.2618, 0.9975], ["Se", 0.8269, 0.2606, 0.1113], ["W", 0.326, 0.9287, 0.055], ["Se", 0.9928, 0.5949, 0.9971], ["Se", 0.9939, 0.5957, 0.1122], ["W", 0.1604, 0.0952, 0.0547], ["Se", 0.8268, 0.7617, 0.9975], ["Se", 0.8273, 0.7621, 0.1122], ["W", 0.3273, 0.4295, 0.0547], ["Se", 0.9936, 0.0948, 0.9974], ["Se", 0.9939, 0.0952, 0.1121], ["W", 0.4956, 0.7619, 0.055], ["Se", 0.1604, 0.4282, 0.997], ["Se", 0.1602, 0.4288, 0.1121], ["W", 0.4947, 0.2633, 0.0552], ["Se", 0.1598, 0.9287, 0.9975], ["Se", 0.1598, 0.9285, 0.1123], ["W", 0.6601, 0.5952, 0.0551], ["Se", 0.3281, 0.2628, 0.9979], ["Se", 0.3271, 0.2626, 0.1121], ["W", 0.8269, 0.9286, 0.0548], ["Se", 0.4943, 0.5953, 0.9975], ["Se", 0.4937, 0.5951, 0.1126], ["W", 0.6606, 0.0935, 0.0547], ["Se", 0.3276, 0.7616, 0.9985], ["Se", 0.3256, 0.7599, 0.1114], ["W", 0.8271, 0.4292, 0.0548], ["Se", 0.4943, 0.0958, 0.9984], ["Se", 0.494, 0.0951, 0.1121], ["W", 0.9939, 0.7618, 0.0547], ["Se", 0.6605, 0.4292, 0.9976], ["Se", 0.6612, 0.4293, 0.1126], ["W", 0.9947, 0.2619, 0.0545], ["Se", 0.661, 0.9279, 0.9972], ["Se", 0.6613, 0.9282, 0.1126], ["Hf", 0.4813, 0.9428, 0.6751], ["Si", 0.6506, 0.7904, 0.7042], ["Si", 0.6012, 0.7362, 0.2609], ["O", 0.3179, 0.5242, 0.4946], ["Si", 0.054, 0.4792, 0.4122], ["Si", 0.1162, 0.2532, 0.4192], ["Si", 0.309, 0.9849, 0.5382], ["O", 0.1613, 0.9298, 0.392], ["O", 0.753, 0.2202, 0.6919], ["O", 0.4488, 0.0367, 0.5671], ["O", 0.618, 0.3183, 0.6403], ["O", 0.0454, 0.5213, 0.2733], ["Si", 0.621, 0.4167, 0.4895], ["Si", 0.3326, 0.9382, 0.8705], ["Si", 0.1702, 0.7006, 0.7108], ["O", 0.7842, 0.3221, 0.2852], ["O", 0.0872, 0.6789, 0.7569], ["O", 0.9412, 0.8091, 0.6619], ["O", 0.0225, 0.1952, 0.465], ["Si", 0.8089, 0.848, 0.4538], ["O", 0.6994, 0.782, 0.4127], ["Hf", 0.8752, 0.7236, 0.3137], ["O", 0.2333, 0.7968, 0.8963], ["O", 0.4682, 0.7399, 0.3684], ["O", 0.8758, 0.6488, 0.8012], ["O", 0.5127, 0.8021, 0.456], ["O", 0.63, 0.1214, 0.7947], ["O", 0.8865, 0.1446, 0.7775], ["O", 0.6052, 0.6547, 0.8355], ["O", 0.6844, 0.7399, 0.6569], ["O", 0.0691, 0.4762, 0.4672], ["Si", 0.6786, 0.2747, 0.3266], ["Hf", 0.0079, 0.2023, 0.5314], ["O", 0.4864, 0.143, 0.4144], ["O", 0.5675, 0.893, 0.5415], ["Si", 0.0987, 0.9066, 0.6743], ["O", 0.0482, 0.5924, 0.6032], ["O", 0.838, 0.1476, 0.5634], ["O", 0.8184, 0.7478, 0.5813], ["O", 0.0996, 0.3909, 0.5445], ["Si", 0.0057, 0.4867, 0.6452], ["O", 0.6405, 0.9282, 0.698], ["O", 0.2451, 0.0811, 0.5443], ["O", 0.7259, 0.7352, 0.2879], ["O", 0.6284, 0.0466, 0.6211], ["Si", 0.8294, 0.8209, 0.6301], ["Si", 0.5015, 0.3161, 0.7442], ["O", 0.8691, 0.478, 0.6688], ["O", 0.7317, 0.0062, 0.8459], ["O", 0.569, 0.2566, 0.4959], ["O", 0.2532, 0.9315, 0.8237], ["O", 0.8613, 0.6466, 0.3766], ["Si", 0.5115, 0.0917, 0.3649], ["Si", 0.1002, 0.6872, 0.5577], ["O", 0.6592, 0.3527, 0.7309], ["O", 0.3656, 0.2392, 0.6116], ["O", 0.0884, 0.3648, 0.3936], ["O", 0.4072, 0.9347, 0.3607], ["O", 0.0998, 0.7592, 0.3071], ["O", 0.9561, 0.9253, 0.4324], ["Hf", 0.7936, 0.242, 0.7614], ["O", 0.5121, 0.1804, 0.3199], ["O", 0.3355, 0.5967, 0.7906], ["O", 0.4577, 0.6132, 0.2873], ["Si", 0.6163, 0.9275, 0.4878], ["O", 0.2008, 0.8475, 0.5639], ["O", 0.9708, 0.9107, 0.3386], ["O", 0.5683, 0.8533, 0.2875], ["O", 0.1256, 0.5618, 0.6839], ["O", 0.2699, 0.3223, 0.4389], ["O", 0.8537, 0.5791, 0.2701], ["O", 0.4321, 0.3095, 0.6952], ["O", 0.9713, 0.3338, 0.6364], ["O", 0.1736, 0.815, 0.6773], ["O", 0.2823, 0.3826, 0.8629], ["O", 0.7097, 0.4726, 0.4432], ["O", 0.6939, 0.4028, 0.3551], ["Si", 0.8241, 0.668, 0.5352], ["Si", 0.5921, 0.9851, 0.8235], ["O", 0.8642, 0.978, 0.6299], ["O", 0.9004, 0.4416, 0.4024], ["O", 0.4944, 0.4243, 0.7773], ["O", 0.4992, 0.68, 0.7223], ["Si", 0.8875, 0.0719, 0.8261], ["O", 0.4582, 0.8682, 0.203], ["Si", 0.5076, 0.1168, 0.4669], ["Si", 0.1621, 0.2244, 0.8603], ["Si", 0.9763, 0.5863, 0.7968], ["O", 0.4166, 0.8344, 0.6202], ["Si", 0.5373, 0.7235, 0.4132], ["O", 0.2063, 0.7425, 0.2244], ["O", 0.0047, 0.1908, 0.8572], ["Hf", 0.4247, 0.506, 0.8205], ["O", 0.0499, 0.5884, 0.8435], ["Hf", 0.7834, 0.753, 0.805], ["O", 0.3612, 0.0747, 0.8979], ["O", 0.1626, 0.0135, 0.6331], ["Si", 0.0481, 0.9758, 0.3854], ["O", 0.6022, 0.748, 0.2077], ["Si", 0.4412, 0.729, 0.3137], ["O", 0.1541, 0.6322, 0.3954], ["O", 0.9101, 0.9424, 0.8219], ["O", 0.5261, 0.8578, 0.7876], ["O", 0.4873, 0.4305, 0.4906], ["O", 0.3374, 0.7767, 0.7245], ["Si", 0.7929, 0.4942, 0.3957], ["Si", 0.7257, 0.3479, 0.6804], ["Si", 0.159, 0.68, 0.2741], ["O", 0.4798, 0.952, 0.8621], ["O", 0.4676, 0.5644, 0.422], ["Si", 0.1754, 0.5113, 0.5079], ["O", 0.359, 0.9967, 0.4858], ["Si", 0.2159, 0.1279, 0.5933], ["O", 0.7672, 0.9465, 0.4832], ["O", 0.6778, 0.1578, 0.3609], ["Si", 0.423, 0.7254, 0.7589], ["Si", 0.8871, 0.4627, 0.258], ["Si", 0.4558, 0.2321, 0.6523], ["O", 0.4335, 0.0862, 0.6705], ["O", 0.9689, 0.674, 0.5322], ["O", 0.4194, 0.1677, 0.7667], ["O", 0.7522, 0.7984, 0.744], ["O", 0.1023, 0.1374, 0.3849], ["O", 0.288, 0.71, 0.3084], ["O", 0.8017, 0.74, 0.4913], ["O", 0.7111, 0.5082, 0.5331], ["O", 0.6141, 0.0623, 0.4732], ["Hf", 0.23, 0.0495, 0.7809], ["Si", 0.3848, 0.4587, 0.4616], ["Hf", 0.8323, 0.134, 0.6284], ["O", 0.1623, 0.133, 0.9019], ["O", 0.8733, 0.4231, 0.2042], ["O", 0.1071, 0.1718, 0.5815], ["O", 0.1241, 0.9771, 0.7242], ["Si", 0.5159, 0.9481, 0.5824], ["O", 0.1911, 0.1759, 0.8104], ["O", 0.1987, 0.6505, 0.5296], ["O", 0.898, 0.4291, 0.7801], ["Hf", 0.2127, 0.8059, 0.365], ["H", 0.7998, 0.3354, 0.1961], ["H", 0.5076, 0.8144, 0.2011], ["H", 0.5058, 0.9285, 0.2283], ["H", 0.3057, 0.7914, 0.2154], ["H", 0.4218, 0.1013, 0.9243], ["H", 0.1079, 0.6662, 0.8625], ["H", 0.2606, 0.7744, 0.9252], ["H", 0.2392, 0.1186, 0.9056]]}, "definitions": "The barrier for holes is the channel's valence edge less the insulator's, and that for electrons is the insulator's conduction edge less the channel's. By our own rule, the glass's valence edge passes over one filled level for every 20 anions, which in oxides usually puts it 0.2 to 0.7 eV under the highest, and with nitrogen can put it further. Its conduction edge passes over up to as many empty levels that are spread over fewer than ten atoms.", "run_times": ["r²SCAN and HSE06 on the channel in our DFT code, 2 runs (3 to 12 atoms): 24 to 45 s each on 16 vCPUs (AMD EPYC, Intel Xeon).", "melt, quench and vibrations of the glass with PET-MAD, 6 runs (105 atoms): 878 to 936 s each on 4 vCPUs (Intel Xeon).", "r²SCAN relaxation of the glass in our DFT code, 6 runs (105 atoms): 92 to 231 s each on 16 vCPUs (AMD EPYC, Intel Xeon).", "levels of the glass in our DFT code, once with HSE06 and twice with dielectric-dependent PBE0, 6 runs (105 atoms): 227 to 608 s each on 16 vCPUs (AMD EPYC, Intel Xeon).", "melt and quench of the film with PET-MAD, 16 runs (147 atoms): 2,229 to 2,864 s each on 4 vCPUs (AMD EPYC).", "relaxation of the sheet on the film with PET-MAD and D3, 16 runs (183 atoms): 374 to 1,262 s each on 4 vCPUs (AMD EPYC).", "r²SCAN+rVV10 relaxation of the stack in our DFT code, 16 runs (183 atoms): 107 to 355 s each on 16 vCPUs (AMD EPYC, Intel Xeon)."]}